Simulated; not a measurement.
{"reaction": "GaPh3 → GaPh2 + Ph", "what": "Loss of Ph from triphenylgallium as a radical, in the gas", "ligands": {"Ph": "phenyl"}, "about": "Each species is calculated as one uncharged molecule in vacuum, in its lowest form found, whatever its form in a real solid, liquid or vapour. Molecules are chosen to fill series, and some have never been made.", "series": ["Loss of Ph from MPh3 as a radical, in the gas", "Loss of X from GaX3 as a radical, in the gas", "Loss of Ph from GaPhZ2 as a radical, in the gas"], "method": {"program": "The DFT code, in Gaussian basis sets, with all electrons and scalar relativity (X2C).", "structures": "Shapes, conformers and spins were searched with the learned potential OrbMol-v2. The lowest few of each spin were then relaxed in PBE0-D3(BJ), which also gave the harmonic vibrations. That used x2c-TZVPPall on C and H, and the energies' basis on other atoms.", "energies": "Single points on those structures, each with a search for lower electronic states, in x2c-TZVPPall (quadruple zeta from K on) with added diffuse functions, and with no counterpoise correction. Open shells are unrestricted, and so is a singlet where that lowers it. Each species has the spin that is lowest in ωB97M-V, which is the main method. ωB97M(2) is a double hybrid.", "CCSD(T)": "On restricted Hartree–Fock orbitals, in x2c-TZVPPall, plus MP2's change on going to x2c-QZVPPall with added diffuse functions. Hf to Hg instead have cc-pwCVTZ-PP and cc-pwCVQZ-PP, with core potentials. The valence is correlated, with any shells just under it, and the rest is frozen. It isn't extrapolated to a complete basis.", "thermal_terms": "An ideal gas at 1 bar, of rigid rotors with PBE0-D3(BJ)'s unscaled harmonic vibrations. The entropy of modes under about 100 cm⁻¹ is damped by Grimme's formula. Only one conformer counts, so entropies and free energies of floppy molecules are rough. All the methods share these terms, and the spin–orbit shift.", "charges_and_bond_orders": "Intrinsic charges and spin populations come from the DFT code's own form of intrinsic atomic orbitals, and bond orders are Wiberg–Mayer indices in similar orbitals.", "spin_orbit_coupling": "Only degenerate radicals' first-order lowering is counted, from their PBE0 orbitals, or for a free atom from the DFT code's built-in PBE atom."}, "check_against_measurements": "This reaction counts as unchecked, as the check had too few cases like it. On 36 measured main-group bond enthalpies (nearly all to H, halogens or alkyls, and none of them to Ga or In), ωB97M-V is off by a mean of 10 kJ/mol (3.1%), and passes the marks that were set beforehand.", "check_of_the_search": "Of 139 random reactions that were searched again, with 2.5 times the effort and other random starts, 0 of 263 species and 2 of 32 saddles came out over 4 kJ/mol lower. The largest fall in a barrier was 41 kJ/mol (13%). The reaction enthalpies moved by a mean of 0.1 kJ/mol (0.04%). That leaves out 1 whose repeat hadn't ended.", "products_less_reactants": {"enthalpy_at_298_K_kJ_per_mol": {"ωB97M-V": 373.1, "PBE0-D3(BJ)": 358.1, "r²SCAN-D4": 341.1, "ωB97M(2)": 379.3, "CCSD(T)": 377.2}, "agreement": "The 5 values agree on its sign. They span 38 kJ/mol, or 10% of ωB97M-V's.", "its_parts_kJ_per_mol": {"ωB97M-V electronic energy": 383.1, "spin–orbit shift": 0.0, "PBE0-D3(BJ) zero-point energy": -10.0, "heating to 298 K": 0.1}, "PBE0-D3(BJ)_entropy_at_298_K_J_per_mol_K": 207, "ωB97M-V_Gibbs_energy_at_1_bar_kJ_per_mol": {"298 K": 311, "500 K": 267, "700 K": 223}, "D3(BJ)_dispersion's_part_of_PBE0's_value_kJ_per_mol": 16.0}, "the_broken_bond_in_PBE0-D3(BJ)": {"ligand": "Ph", "distances_Å": {"Ga–C": 1.947}, "bond_order": 0.88, "relaxed_force_constant_N_per_m": 244, "ligand's_intrinsic_charge_e": -0.27, "ligand's_Bader_charge_e": -0.45, "electronic_energy_to_part_the_unrelaxed_fragments_kJ_per_mol": 383, "their_relaxation_afterwards_kJ_per_mol": {"the rest": -1, "the ligand": -14}}, "ceilings_on_the_rate": {"method": "A rough ceiling, as no path was searched: the equilibrium constant, times the rate at which the two products would rejoin if every collision of hard spheres 5 Å across did so, and at most kT/h. A barrier to rejoining, a change of spin or the need to line up makes the real rate lower, perhaps by powers of ten. It's the forward rate alone, in the high-pressure limit, so a small molecule at a reactor's pressure can be far slower, and a surface far faster. The rates aren't checked against measurements, and an error of 10 kJ/mol changes one 8-fold at 300 °C. The methods share their entropies, whose error can be tenfold too, and isn't in the spread.", "200 °C": {"log10_of_the_rate_per_s": {"ωB97M-V": -20.5, "PBE0-D3(BJ)": -18.8, "r²SCAN-D4": -16.9, "ωB97M(2)": -21.1, "CCSD(T)": -20.9}, "spread_across_methods_in_powers_of_ten": 4.2, "in_ωB97M-V": {"set_by": "the products' parting", "ΔH_kJ_per_mol": 371, "log10_of_the_prefactor_of_exp(−ΔH/RT)_per_s": 20.5}}, "300 °C": {"log10_of_the_rate_per_s": {"ωB97M-V": -13.2, "PBE0-D3(BJ)": -11.9, "r²SCAN-D4": -10.3, "ωB97M(2)": -13.8, "CCSD(T)": -13.6}, "spread_across_methods_in_powers_of_ten": 3.5, "in_ωB97M-V": {"set_by": "the products' parting", "ΔH_kJ_per_mol": 370, "log10_of_the_prefactor_of_exp(−ΔH/RT)_per_s": 20.5}}, "400 °C": {"log10_of_the_rate_per_s": {"ωB97M-V": -8.2, "PBE0-D3(BJ)": -7.0, "r²SCAN-D4": -5.7, "ωB97M(2)": -8.7, "CCSD(T)": -8.5}, "spread_across_methods_in_powers_of_ten": 3.0, "in_ωB97M-V": {"set_by": "the products' parting", "ΔH_kJ_per_mol": 369, "log10_of_the_prefactor_of_exp(−ΔH/RT)_per_s": 20.5}}}, "species": [{"species": "GaPh3", "name": "triphenylgallium", "formula": "C18H15Ga", "spin": "singlet", "starts_relaxed": {"by the learned potential": 32, "by DFT, until clearly higher": 1}, "in_PBE0-D3(BJ)": {"bonds_to_the_centre": [{"ligand": "Ph", "count": 3, "distances_Å": {"Ga–C": 1.947}, "bond_order": 0.88, "relaxed_force_constant_N_per_m": 244, "ligand's_intrinsic_charge_e": -0.27}], "angles_degrees": {"C–Ga–C": [120]}, "centre's_charge_e": {"intrinsic": 0.79, "Bader": 1.34}, "dipole_moment_D": 0.01, "highest_filled_level_eV": -7.22, "orbital_gap_eV": 5.64, "zero_point_energy_kJ_per_mol": 715.1, "entropy_at_298_K_J_per_mol_K": 535, "strongest_harmonic_infrared_bands_[cm⁻¹,km/mol]": [[328, 111], [723, 120], [1120, 127], [3196, 80], [3208, 77]], "atoms_Å": "Ga 0.000 0.000 0.000; C 2.624 -1.220 0.428; C 3.894 -1.336 0.975; C 4.341 -0.396 1.892; C 3.517 0.659 2.257; C 2.252 0.775 1.699; C 1.779 -0.162 0.776; H 2.289 -1.967 -0.285; H 4.536 -2.160 0.687; H 5.331 -0.486 2.323; H 3.862 1.393 2.976; H 1.623 1.608 1.993; C -1.900 -1.502 -1.642; C -2.554 -2.632 -2.108; C -2.250 -3.877 -1.577; C -1.286 -3.987 -0.585; C -0.628 -2.854 -0.130; C -0.923 -1.588 -0.645; H -2.152 -0.536 -2.067; H -3.305 -2.543 -2.885; H -2.763 -4.761 -1.936; H -1.047 -4.958 -0.167; H 0.126 -2.960 0.644; C -0.091 2.918 -0.184; C -0.694 4.164 -0.287; C -2.077 4.261 -0.331; C -2.853 3.112 -0.277; C -2.243 1.870 -0.184; C -0.851 1.746 -0.133; H 0.992 2.861 -0.147; H -0.086 5.059 -0.330; H -2.551 5.233 -0.408; H -3.934 3.185 -0.310; H -2.865 0.981 -0.147"}}, {"species": "GaPh2", "name": "diphenylgallium", "formula": "C12H10Ga", "spin": "doublet", "⟨S²⟩_in_ωB97M-V": 0.752, "starts_relaxed": {"by the learned potential": 32, "by DFT, until clearly higher": 1}, "in_PBE0-D3(BJ)": {"bonds_to_the_centre": [{"ligand": "Ph", "count": 2, "distances_Å": {"Ga–C": 1.975}, "bond_order": 0.89, "relaxed_force_constant_N_per_m": 209, "ligand's_intrinsic_charge_e": -0.25}], "angles_degrees": {"C–Ga–C": [119]}, "centre's_charge_e": {"intrinsic": 0.5, "Bader": 0.84}, "centre's_intrinsic_spin_population": 0.79, "dipole_moment_D": 0.83, "highest_filled_level_eV": -5.2, "orbital_gap_eV": 3.02, "zero_point_energy_kJ_per_mol": 474.5, "entropy_at_298_K_J_per_mol_K": 454, "strongest_harmonic_infrared_bands_[cm⁻¹,km/mol]": [[720, 74], [748, 71], [1098, 60], [3196, 54], [3208, 53]], "atoms_Å": "Ga 0.000 0.000 0.000; C 2.577 0.994 1.066; C 3.462 1.953 1.537; C 3.062 3.278 1.630; C 1.779 3.642 1.249; C 0.901 2.682 0.766; C 1.287 1.342 0.664; H 2.898 -0.041 1.015; H 4.463 1.666 1.839; H 3.750 4.027 2.003; H 1.463 4.676 1.325; H -0.098 2.985 0.470; C -2.651 -0.108 -1.313; C -3.655 0.325 -2.167; C -3.466 1.465 -2.935; C -2.276 2.171 -2.845; C -1.279 1.742 -1.981; C -1.452 0.596 -1.198; H -2.806 -1.011 -0.731; H -4.582 -0.231 -2.240; H -4.247 1.802 -3.606; H -2.125 3.060 -3.447; H -0.356 2.309 -1.920"}}, {"species": "Ph", "name": "phenyl radical", "formula": "C6H5", "smiles": "[c]1ccccc1", "spin": "doublet", "⟨S²⟩_in_ωB97M-V": 0.759}], "run_times": ["search over shapes, conformers and spins, with the learned potential OrbMol-v2, 3 runs (11 to 34 atoms): 17 to 244 s each on 4 vCPUs (AMD EPYC).", "PBE0-D3(BJ) relaxations and vibrations, in the DFT code, 2 runs (23 to 34 atoms): 311 to 409 s each on 16 vCPUs (AMD EPYC).", "single points in four functionals, with PBE0's charges and bond orders, in the DFT code, 2 runs (23 to 34 atoms): 136 to 283 s each on 16 vCPUs (AMD EPYC).", "PBE0-D3(BJ) relaxations and vibrations, in the DFT code (11 atoms): 28 s on 4 vCPUs (AMD EPYC).", "single points in four functionals, with PBE0's charges and bond orders, in the DFT code (11 atoms): 41 s on 4 vCPUs (AMD EPYC).", "CCSD(T) in a triple-zeta basis, and MP2 in a quadruple-zeta one, in the DFT code, 2 runs (23 to 34 atoms): 83 to 122 s each on one H200.", "CCSD(T) in a triple-zeta basis, and MP2 in a quadruple-zeta one, in the DFT code (11 atoms): 76 s on 16 vCPUs (AMD EPYC).", "PBE0-D3(BJ) single points of the two unrelaxed fragments, in the DFT code (23 atoms): 10 s on 16 vCPUs (AMD EPYC)."]}